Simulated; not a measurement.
{"formula": "CuIn5S8", "space_group": "F-43m", "property": "Raman spectrum", "method": {"name": "harmonic modes at Γ, from force constants, Born charges and Raman tensors by perturbation theory in r²SCAN, with Placzek's formula for a powder's areas at 532 nm and 300 K, off resonance", "program": "The DFT code, with our own scripts for the modes, their symmetries and their areas", "known_error": "In our tests on 40 insulators, half of 110 measured Raman lines were met within 1.4%, and nine in ten within 7%."}, "notes": ["Strongest means of largest area. Widths aren't calculated, and a narrow line may stand taller.", "Only a few kinds of bond are examined in naming a mode's motion, so it may also stretch others.", "Polar modes are given at their transverse frequencies, with only the Raman area that is scattered within about 15 cm⁻¹ of those. Their longitudinal and oblique waves scatter at other frequencies, and are left out of the lines, the total and the shares.", "Copper's filled 3d levels lie too high in r²SCAN, which often makes the gap far too narrow, so the electrons' response may be several times too large.", "Stability away from Γ wasn't calculated.", "The remaining notes are on the crystal's structure and ground state.", "r²SCAN puts Cu's and Ag's filled d levels too high, so such a compound's gap is typically 0.6 to 1.1 eV too narrow, and can close."], "caution": "Some of these results are doubtful; see the notes after them.", "values": {"lines_allowed_by_symmetry": 13, "strongest_line_cm-1": null, "strongest_line_percent_of_area": null, "strongest_line_efficiency_1e-9_per_cm_per_sr": null, "total_efficiency_1e-9_per_cm_per_sr": null, "lines": [{"frequency_cm-1": 80, "symmetry": "T2", "area_percent_of_strongest": null, "kinetic_energy_and_motion": "In 65%, Cu 23%"}, {"frequency_cm-1": 85, "symmetry": "E", "area_percent_of_strongest": null, "kinetic_energy_and_motion": "In 93%"}, {"frequency_cm-1": 96, "symmetry": "T2", "area_percent_of_strongest": null, "kinetic_energy_and_motion": "Cu 56%, In 35%"}, {"frequency_cm-1": 159, "symmetry": "T2", "area_percent_of_strongest": null, "kinetic_energy_and_motion": "In 71%, S 16%"}, {"frequency_cm-1": 188, "symmetry": "E", "area_percent_of_strongest": null, "kinetic_energy_and_motion": "S 100%"}, {"frequency_cm-1": 190, "symmetry": "A1", "area_percent_of_strongest": null, "kinetic_energy_and_motion": "In 96%"}, {"frequency_cm-1": 212, "symmetry": "T2", "area_percent_of_strongest": null, "kinetic_energy_and_motion": "S 70%, In 30%; stretches In–S"}, {"frequency_cm-1": 253, "symmetry": "T2", "area_percent_of_strongest": null, "kinetic_energy_and_motion": "S 86%; stretches In–S"}, {"frequency_cm-1": 281, "symmetry": "E", "area_percent_of_strongest": null, "kinetic_energy_and_motion": "S 93%; stretches In–S"}, {"frequency_cm-1": 295, "symmetry": "T2", "area_percent_of_strongest": null, "kinetic_energy_and_motion": "S 86%; stretches In–S"}, {"frequency_cm-1": 302, "symmetry": "T2", "area_percent_of_strongest": null, "kinetic_energy_and_motion": "S 93%; stretches In–S"}, {"frequency_cm-1": 343, "symmetry": "A1", "area_percent_of_strongest": null, "kinetic_energy_and_motion": "S 97%; stretches In–S and Cu–S"}, {"frequency_cm-1": 361, "symmetry": "A1", "area_percent_of_strongest": null, "kinetic_energy_and_motion": "S 99%; stretches In–S"}], "optical_modes_by_where_symmetry_allows_them": {"Raman": "3A1 + 3E", "Raman and infrared": "7T2", "neither Raman nor infrared": "3T1"}, "mean_electronic_permittivity": 7.49}, "structure": {"cell": {"a": 10.729}, "sites": [["Cu", "4a", 0, 0, 0], ["In", "4c", 0.25, 0.25, 0.25], ["In", "16e", 0.6313, 0.6313, 0.6313], ["S", "16e", 0.3839, 0.3839, 0.3839], ["S", "16e", 0.8732, 0.8732, 0.8732]], "relaxed_in": "r²SCAN", "starting_structure": "a calculated one from the Materials Project"}, "ground_state": {"method": "r²SCAN", "program": "dft", "energy_above_hull_meV_per_atom": 0, "magnetic_order": "none"}, "notes_on_the_results": {"notes": ["In r²SCAN the least direct gap is only 0.48 eV, under our limit of 0.7 eV, below which a response of third order depends strongly on the gap, and may not be converged. So the lines' areas are unsettled, and nothing that rests on them counts as a value.", "By the unsettled areas, the line of largest area, at 343 cm⁻¹ and of symmetry A1, has an efficiency of 5984 × 10⁻⁹ per cm and steradian, and 47% of the area of all the transverse lines. Together, they have 12652 × 10⁻⁹ per cm and steradian.", "In the vibration at 343 cm⁻¹, with the largest move of an atom taken as 0.1 Å, the first-order changes of length include +0.10 Å for Cu–S (2.36 Å long) and −0.06 to +0.01 Å for In–S (2.49 to 2.66 Å long, and changing most at 2.60).", "For the three strongest lines by the unsettled areas, the sites with at least 15% of the kinetic energy are: S2 (97%) in the A1 line at 343 cm⁻¹; Cu (56%) and In1 (35%) in the T2 line at 96 cm⁻¹; S2 (78%) in the T2 line at 295 cm⁻¹. An element's sites are numbered in the structure's order.", "With a least direct gap of only 0.48 eV in r²SCAN, the Raman strengths are rough, and in our test a gap of 1.2 eV gave ZnO the wrong strongest line. They grow fast as a gap narrows, so any error in the gap shows in them, and a laser of 2.33 eV that is near the real gap, or above it, gives other strengths, by resonance.", "The remaining notes are on the crystal's structure and ground state.", "Learned potentials relaxed some other structures of this formula and put them higher, and DFT didn't calculate them, so one may still be lower."]}, "run_times": {"this_property": ["r²SCAN DFPT Γ-point phonons, permittivity and Born charges with their ground state (14 atoms, 5×5×5 k-mesh, further k-points of its own for the field's response): 69 s on 16 vCPUs (AMD EPYC).", "r²SCAN DFPT Raman tensors and χ⁽²⁾ with their ground state (14 atoms, 3×3×3 k-mesh, 6×6×6 k-mesh for the density and further k-points of its own for the field's response): 7.3 min on 16 vCPUs (Intel Xeon).", "Together these used 2.3 vCPU-hours."]}}